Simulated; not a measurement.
{"formula": "Ga2AsP", "space_group": "P-4m2", "property": "point defect", "of": {"defect": "O on P's site"}, "method": {"name": "r²SCAN supercell at one k-point, searched from several starting structures in PBEsol, corrected for its size, and set against HSE06's band edges", "program": "VASP 6.6.1, with our DFT code for the band edges and the permittivity, and pydefect 0.10.1 for the correction", "known_error": "Twenty donors' levels were 0.15 eV from measured ones on average, but the seven deeper than 0.1 eV were 0.4 off and the worst 1.4; formation energies were 0.5 eV off for Schottky and Frenkel pairs, nearly all in halides, and a like calculation of neutral oxygen vacancies was 0.8 eV off."}, "notes": ["O₂ is taken as no richer than at 1000 K and 1 bar, and all else is at 0 K.", "The remaining notes are on the crystal's structure and ground state.", "The gap in r²SCAN is typically 20 to 30% too narrow, by our tests."], "caution": "Some of these results are doubtful; see the notes after them.", "values": {"host_band_gap_eV": 1.89, "stable_charges": [1, -1], "further_charges_may_be_stable": true, "transition_levels": [{"charges": "+1/-1", "above_valence_band_eV": 0.99, "below_conduction_band_eV": 0.91}], "formation_energy_with_fermi_level_at_valence_band_top_eV": {"+1": 1.49, "0": 2.48, "-1": 3.46, "-2": 5.64, "-3": 8.1}, "formation_energy_with_fermi_level_in_mid_gap_eV": 2.44, "growth_for_these_energies": {"favours_the_defect": "most", "chemical_potentials_from_elements_at_0_K_eV": {"O": -3.54, "P": -1.05}, "in_equilibrium_with": ["the phases into which the crystal would decompose, in its place", "solid GaAs from the Materials Project", "solid GaO from our own calculations"]}, "capture_of_a_carrier": {"charge_before": -1, "captures": "hole", "zero_phonon_line_eV": 0.98, "relaxation_energy_eV": 0.69, "mean_phonon_energy_meV": 17, "huang_rhys_factor": 40.8, "classical_barrier_to_nonradiative_capture_eV": 0.03, "emission_peak_if_radiative_eV": null, "emission_width_at_300_K_eV": null}}, "structure": {"cell": {"a": 3.929, "c": 5.559}, "sites": [["Ga", "2g", 0, 0.5, 0.2585], ["As", "1a", 0, 0, 0], ["P", "1c", 0.5, 0.5, 0.5]], "relaxed_in": "r²SCAN", "starting_structure": "an ordered model of a disordered alloy, made by putting other elements into a structure from the Materials Project or the Crystallography Open Database and relaxing it with the learned potential PET-OMat"}, "ground_state": {"method": "r²SCAN", "program": "our DFT code", "energy_above_hull_meV_per_atom": 8, "magnetic_order": "none"}, "notes_on_the_results": {"notes": ["Charges from +1 to −3 were calculated, in a supercell of 48 atoms whose images lie 10.4 Å apart. There, at one mean-value k-point, away from Γ, VASP relaxed 15 defect structures with PBEsol, and then, with r²SCAN, the best at each charge that the defect held. A relaxation stops, often at its first step in the second functional, once it is predicted to gain under 4 meV more in the first or 8 meV in the second, and that gain is counted. One that runs out of steps may have up to 50 meV left. The size correction (after Kumagai and Oba) uses a static permittivity of 12.3.", "Aligned by the mean electrostatic potential, HSE06's valence-band top lies 0.20 eV below r²SCAN's, and its conduction-band bottom 0.14 eV above r²SCAN's, whose gap is 1.55 eV with the supercell's settings. Unless it is said below, a deep level stays put while those edges move, so its depth changes by that edge's shift.", "The level (+1/−1) takes more than one electron at once, but there the charge 0 lies 0.01 eV higher, so near that a negative U isn't shown.", "At a charge of +1, it has 4 Ga at 2.15 to 2.23 Å, where P had 4 Ga at 2.38 Å. At a charge of −1, it has 3 Ga at 1.94 to 2.06 Å, where P had 4 Ga at 2.38 Å, and lies 0.8 Å off the site, and one Ga atom has moved 0.9 Å towards the defect's site.", "These energies put the crystal 8 meV per atom above its competing phases of other formulas, which is within the functional's error, so it is taken as level with them, which narrows the chemical potentials' range or fixes them.", "At a charge of −1 the defect can capture a hole from the valence-band top, which frees 0.98 eV. The atoms then move, by 8.6 amu^½ Å in mass-weighted distance, and give 0.69 eV to phonons, so the emission peaks at 0.29 eV. Of that relaxation, 0.03 eV is the correction for the cell's size, mostly for the ions' polarisation beyond it. The motion and its forces are only those within the cell. By the forces that set off that motion, the phonons' mean energy is 17 meV, and so the Huang–Rhys factor is 41. That makes the band 0.26 eV wide at half its height in the cold, and 0.45 eV at 300 K. The two states' parabolas cross 0.03 eV up, which is the classical barrier to capture without light. Any error in HSE06's gap passes into these energies. This capture is at the level (0/−1), 0.98 eV above the valence-band top and 0.91 eV below the conduction-band bottom. That isn't among the levels above, since the state at a charge of 0 misses being stable by 0.01 eV where it comes nearest. In that state, with one unpaired electron and 42% of the atoms' spin on four Ga, it has 4 Ga at 2.11 to 2.17 Å, where P had 4 Ga at 2.38 Å. Stiff modes rule the phonons' mean energy, so the Huang–Rhys factor is a lower bound. By these energies so much of what the capture frees goes to phonons that it would hardly give light, so its peak and width are only for information. In our tests in GaN, this method's emission peaks were 0.15 to 0.9 eV too low.", "At a charge of −2 and −3, where it isn't stable, the last carriers may be the band's own, which only so small a cell holds near the defect. Only the nearest neighbours are listed, so longer bonds may be left out.", "Another form of this crystal is 4 meV per atom lower, so this one may be unstable to a distortion that this supercell can't hold."]}, "run_times": {"this_property": ["Our DFT code, r²SCAN single point (4 atoms, 96 k-points): 5 s on 4 vCPUs (AMD EPYC).", "Our DFT code, HSE06 single point with band energies (4 atoms, 108 k-points, bands at 1 k-point): 13 s on 16 vCPUs (AMD EPYC).", "Our DFT code, r²SCAN single point with band energies (4 atoms, 216 k-points, bands at 4 k-points): 7 s on 4 vCPUs (AMD EPYC).", "Our DFT code, r²SCAN DFPT Γ-point phonons, permittivity and Born charges with their ground state (4 atoms, 245 k-points, 1,183-point k-mesh for the density and further k-points of its own for the field's response): 41 s on 4 vCPUs (AMD EPYC).", "pydefect, finite-size charge corrections, 17 runs: 2 s each on 4 vCPUs (AMD EPYC), summing to 34 s.", "Its runs, timed or not, include those on the perfect crystal, and any on an element, but not those behind its hull of competing phases."]}}